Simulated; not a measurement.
{"formula": "Cu2Al2TeSe3", "space_group": "C2", "property": "point defect", "of": {"defect": "interstitial H"}, "method": {"name": "HSE06 supercell at one k-point, with the atoms held where r²SCAN left them after a search in PBEsol, and corrected for its size", "program": "VASP 6.6.1, with our DFT code for the band gap and the permittivities, and pydefect 0.10.1 for the correction", "known_error": "Hydrogen's levels were 0.09 eV from measured ones on average in eight semiconductors."}, "notes": ["Charges from +1 to −1 were calculated, in a supercell of 48 atoms whose images lie 10.7 Å apart. There, at one mean-value k-point, away from Γ, VASP relaxed 14 defect structures with PBEsol, and then, with r²SCAN, the best at each charge that the defect held. A relaxation stops, often at its first step in the second functional, once it is predicted to gain under 4 meV more in the first or 8 meV in the second, and that gain is counted. One that runs out of steps may have up to 50 meV left. The size correction (after Kumagai and Oba) uses a static permittivity of 9.1 to 9.6 by axis.", "Only its likeliest places were calculated, so a lower one may have been missed. Only the nearest neighbours are listed, so longer bonds may be left out.", "The remaining notes are on the crystal's structure and ground state.", "r²SCAN puts Cu's and Ag's filled d levels too high, so such a compound's gap is typically 0.6 to 1.1 eV too narrow, and can close."], "values": {"host_band_gap_eV": 2.09, "stable_charges": [1, -1], "transition_levels": [{"charges": "+1/-1", "above_valence_band_eV": 0.74, "below_conduction_band_eV": 1.35}]}, "structure": {"cell": {"a": 12.59, "b": 5.707, "c": 5.71, "beta": 116.33}, "sites": [["Cu", "4c", 0.1308, 0, 0.8678], ["Al", "4c", 0.1294, 0.5241, 0.3908], ["Te", "2a", 0, 0.2559, 0], ["Se", "2b", 0, 0.7636, 0.5], ["Se", "4c", 0.25, 0.2647, 0.746]], "relaxed_in": "r²SCAN", "starting_structure": "a calculated one from the Open Quantum Materials Database"}, "ground_state": {"method": "r²SCAN", "program": "our DFT code", "energy_above_hull_meV_per_atom": 16, "magnetic_order": "none"}, "notes_on_the_results": {"notes": ["VASP then ran HSE06 on three of the defect's structures and on the perfect cell, with the atoms held. Those are the states that were stable in r²SCAN or might become so, and the hybrid hasn't tested any other charge. The valence-band top is the perfect cell's highest level, moved by r²SCAN's step from its k-point to the true top, and the gap of 2.1 eV is HSE06's by our DFT code. These values leave out spin–orbit coupling, which narrows the ground state's gap by 0.04 eV.", "As the Fermi level rises through the gap, the defect's charge goes from +1 to −1. (+1/−1) lies 0.74 eV above the valence-band top and 1.35 eV below the conduction-band bottom. It takes more than one electron at once (negative U), and there the charge 0 lies 0.15 eV higher.", "Counting from the valence-band top, the study from r²SCAN's energies, in the same gap, has (+1/0) at 0.73 eV; (0/−1) at 0.87 eV.", "At a charge of +1, it has 1 Se at 1.56 Å and 1 Cu at 1.79 Å. At a charge of −1, it has 2 Al at 1.70 to 1.80 Å."]}, "run_times": {"this_property": ["Our DFT code, r²SCAN single point (8 atoms, 48 k-points): 7 s on 4 vCPUs (Intel Xeon 6975P-C).", "Our DFT code, HSE06 single point with band energies (8 atoms, 75 k-points, bands at 2 k-points): 97 s on 16 vCPUs (AMD EPYC).", "Our DFT code, r²SCAN single point with band energies (8 atoms, 5×5×5 k-mesh, bands at 4 k-points): 20 s on 4 vCPUs (AMD EPYC).", "Our DFT code, r²SCAN DFPT Γ-point phonons, permittivity and Born charges with their ground state (8 atoms, 128 k-points, further k-points of its own for the field's response): 79 s on 16 vCPUs (AMD EPYC).", "pydefect, finite-size charge corrections, 16 runs: 2 to 3 s each on 4 vCPUs (AMD EPYC), summing to 38 s.", "Its runs, timed or not, include those on the perfect crystal, and the semilocal search for the defect's structures."]}}